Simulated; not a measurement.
{"formula": "InTiS2", "space_group": "C2/m", "property": "plasma frequency and Fermi velocity", "method": {"name": "r²SCAN", "program": "The DFT code and BoltzTraP2 26.3.1", "known_error": "In our tests on 28 metals, its plasma frequencies missed the measured ones by 13% in the median and were mostly too high, most of all in the magnets Fe and FeSn, at 1.7 and 2.6 times the measured."}, "notes": ["BoltzTraP2 interpolated the bands from 670 irreducible k-points. The sums over the Fermi surface are at 300 K, without spin–orbit coupling. The plasma frequency is Drude's, unscreened. All electrons are taken to have one mean free path λ, which isn't calculated. Correlations that make electrons heavier are left out."], "caution": "The crystal's structure or ground state is in some doubt; see the notes after the results.", "structure": {"cell": {"a": 5.887, "b": 3.416, "c": 8.436, "beta": 101.93}, "sites": [["In", "2a", 0, 0, 0], ["Ti", "2c", 0, 0, 0.5], ["S", "4i", 0.3847, 0, 0.6742]], "relaxed_in": "r²SCAN", "starting_structure": "a calculated one from the Alexandria database"}, "values": {"plasma_frequency_eV": 4.07, "rms_fermi_velocity_1e5_m_per_s": 5.05, "resistivity_times_mean_free_path_1e-16_ohm_m2": 16.3, "lowest_plasma_frequency_eV": 1.92, "highest_plasma_frequency_eV": 5.14, "resistivity_times_mean_free_path_along_best_axis_1e-16_ohm_m2": 11.0, "resistivity_times_mean_free_path_along_worst_axis_1e-16_ohm_m2": 61.0}, "ground_state": {"method": "r²SCAN", "program": "dft", "energy_above_hull_meV_per_atom": 43, "magnetic_order": "none"}, "notes_on_the_results": {"notes": ["The plasma frequency is 5.14 eV along a, 4.42 along b and 1.92 normal to the ab plane, with a root mean square of 4.07. On their own k-mesh, these sums have 0.51 states per eV and atom at the Fermi level.", "The resistivity times λ is 11.0 × 10⁻¹⁶ Ω m² along a, 13.1 along b and 61.0 normal to the ab plane, with a harmonic mean of 16.3.", "The remaining notes are on the crystal's structure and ground state.", "Another structure of this formula, one from Alexandria in space group R-3m, lies 24 meV per atom below the crystal."]}, "run_times": {"this_property": ["r²SCAN single point with band energies, 2 runs (4 atoms, 576 k-points): 8 s (bands at 257 k-points) and 20 s (bands at 320 k-points) on 4 vCPUs.", "r²SCAN single point with band energies (4 atoms, 576 k-points, bands at 670 k-points): 7 s on 16 vCPUs (Intel Xeon).", "BoltzTraP2, band interpolation and Boltzmann transport, 2 runs (4 atoms, 3 bands): 6 s (257 irreducible k-points) and 7 s (670 irreducible k-points) on 4 vCPUs (Intel Xeon).", "Together these used 4.6 vCPU-minutes."]}}